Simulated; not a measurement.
{"formula": "Ti2Co2Pt", "space_group": "Cmcm", "property": "orbital make-up of the electronic states", "method": {"name": "r²SCAN, with Löwdin's projections of the states", "program": "our DFT code", "known_error": "In our tests on 61 crystals, our DFT code and VASP agreed within 0.05 eV on a centre and 1 point on a share nine times in ten, but another choice of orbitals often changes a share by 10 to 60% of itself, and typically moves a centre by 0.1 eV, or by 0.3 for an early metal's d and 0.7 for a metal's p."}, "notes": ["Our DFT code projects the states on free atoms' orbitals, made orthogonal by Löwdin's method, and our own script averages over energy, so counts and shares are approximate.", "A shell's centre is the mean energy of the middle 80% of its filled states, over all its element's atoms, and its marks are the means around their 10% and 90% points. Its count includes its share of the bonds, so a formally empty shell has one too.", "Energies are from the Fermi level, and states are counted down to −12 eV, or −17 for Ti 3d. A shell may have gaps between its marks, so its centre is a mean and needn't be a level. Weight in a distant band can pull a mark far out, and the centre too.", "Densities of states are of both spins, and are converged to about 5%, except beside narrow peaks and in dips. Those at the Fermi level are averaged over about 0.1 eV, so beside a steep edge they take in its tail.", "The rest of the states lies in shells that aren't named, such as most elements' outer s, or in no orbital, as between the atoms. Most metals' empty p shells aren't projected on, so their neighbours' counts and shares take in part of that weight.", "These states are calculated without spin–orbit coupling, which would split Pt 5d.", "The remaining notes are on the crystal's structure and ground state.", "r²SCAN puts the magnetic metals Cr, Fe and Co too low in energy beside many of their compounds, so one that has been made can seem unstable, most of all where that element is among its competing phases.", "r²SCAN can give a metal moments that are too large, or that the real one lacks, and can choose the wrong order."], "values": {"filled_shells": {"Ti 3d": {"electrons_per_atom": 2.9, "centre_eV": -2.32, "lower_mark_eV": -5.0, "upper_mark_eV": -0.5}, "Co 3d": {"electrons_per_atom": 7.8, "centre_eV": -2.17, "lower_mark_eV": -3.9, "upper_mark_eV": -0.7}, "Pt 5d": {"electrons_per_atom": 8.9, "centre_eV": -4.14, "lower_mark_eV": -5.4, "upper_mark_eV": -2.0}}, "states_at_the_fermi_level_per_eV_per_atom": 0.42, "mean_states_per_eV_per_atom_in_ranges_from_the_fermi_level": {"−1.5 to 0 eV": 1.1, "−0.3 to 0 eV": 0.49, "0 to 0.3 eV": 0.51, "0 to 1.5 eV": 0.91}, "shares_at_the_fermi_level_percent": {"Ti 3d": 43, "Co 3d": 30, "Pt 5d": 8, "the rest": 19}, "states_at_the_fermi_level_per_eV_per_atom_of_its_element": {"Ti 3d": 0.45, "Co 3d": 0.32, "Pt 5d": 0.18}}, "structure": {"cell": {"a": 13.657, "b": 4.575, "c": 4.343}, "sites": [["Ti", "8g", 0.1171, 0.2194, 0.25], ["Co", "8g", 0.2054, 0.6743, 0.25], ["Pt", "4c", 0, 0.7169, 0.25]], "relaxed_in": "r²SCAN", "starting_structure": "a calculated one, made by putting other elements into a structure from the Materials Project or the Crystallography Open Database and relaxing it with the learned potential PET-OMat"}, "ground_state": {"method": "r²SCAN", "program": "our DFT code", "energy_above_hull_meV_per_atom": 54, "magnetic_order": "antiferromagnetic"}, "notes_on_the_results": {"notes": ["Within 1.5 eV of the Fermi level the density of states, per eV and atom and averaged over about 0.1 eV, is highest (1.48) at −0.55 eV. Within 1.5 eV of the Fermi level it is lowest (0.42) at the Fermi level."]}, "run_times": {"this_property": ["Our DFT code, r²SCAN single point with density of states (20 atoms, 192 k-points, 1,050-point k-mesh for the density of states, spin-polarised): 80 s on 16 vCPUs (AMD EPYC)."]}}